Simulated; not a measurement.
{"material": "Pnma FeB(110) on Fddd TiGe₂(111)", "family": "joints between two conductors", "design": {"substrate": "TiGe2", "film": "FeB", "fit": 1}, "method": "One abrupt interface between two stoichiometric slabs in vacuum, at 0 K, with the film strained to the substrate. Indices are on the axes of each space group's standard setting. Each crystal was relaxed beforehand in r²SCAN+rVV10 in VASP. The learned potential PET-MAD ranked its faces and endings, and with D3 chose the arrangement, and but for magnetic metals and some other magnets set the film's thinning and inner displacements and each slab's far face, which DFT holds as they are. r²SCAN+rVV10 in our DFT code (PAW, 480 eV, dipole correction) relaxed up to 6 Å on each side of the interface, and the same atoms of each slab alone, for up to three pairs of endings. The values are those of the pair whose joined cell has the lowest energy in that DFT, once their unlike far faces are allowed for. The joined cells have the same atoms, and what one far face costs more than another is taken from single points of the same method, on slabs as wide as one repeat of the ending, which have those far faces, as the potential relaxed them, under the same top.", "check_against_measurements": {"summary": "The works were compared with published values for 30 pairs. The 6 pairs of solid elements, whose values rest on estimated surface energies, were 0.27 J/m² off (root mean square), but the 24 of a metal on a carbide, nitride or boride, mostly measured as liquid drops and then raised by 28% (the median by which the solid metals' calculated surface energies exceed their liquids' measured surface tensions), were 1.3 J/m² too high on average, and their differences hardly beat predicting none (1.15 against 1.26 J/m²). The work functions of 41 faces, nearly all of elements, were 0.31 eV off, and 0.11 eV too low on average. Works between other compounds, and the distance, are unchecked. About a fifth of the library was added after this comparison: most of its magnets, ordered alloys and semimetals, every crystal of over 24 atoms, and those with Pr, Nd or a noble gas.", "properties": {"work of separation": {"bar": "missed, with an error in a change of 1.18 J/m², against a bar of 0.45 and 1.44 for predicting no change", "least_change_taken_as_resolved": "1.45 J/m²"}, "contact potential": {"bar": "missed, with an error in a change of 0.41 eV, against a bar of 0.30 and 0.82 for predicting no change", "least_change_taken_as_resolved": "0.45 eV"}}}, "warnings": ["r²SCAN often makes a magnetic metal's moments too large, as it may FeB's.", "Nothing tests how far the two crystals would react in time, or whether this interface could be grown. Other faces, endings or oxygen contents can give very different values."], "caution": "Some of these results are doubtful; see the notes after them.", "substrate": {"formula": "TiGe2", "space_group": "Fddd", "lattice_lengths_A": [5.016, 8.589, 8.74], "face": "(111)", "cells_in_the_ending": 1, "outer_planes_before_relaxing": "Ge, Ge at 1.0 Å, Ti at 1.3 Å, Ti at 2.3 Å", "on_the_relaxed_bare_face": "each element's outermost atom lies at a depth of 0.0 Å for Ge and 1.1 Å for Ti", "bare_work_function_eV": 4.46}, "film": {"formula": "FeB", "space_group": "Pnma", "lattice_lengths_A": [5.477, 2.916, 4.067], "face": "(110)", "cells_in_the_ending": 1, "outer_planes_before_relaxing": "B, Fe at 0.4 Å, Fe at 0.7 Å, B₂ at 1.2 Å (the cut goes through a plane of B₂, and leaves it partly filled, with B)", "on_the_relaxed_bare_face": "each element's outermost atom lies at a depth of 0.0 Å for B and 0.4 Å for Fe", "note": "The lattice lengths are the unstrained crystal's, and the bare levels the strained film's.", "bare_work_function_eV": 5.02}, "fit": "2 cells of FeB(110) on 2 of TiGe₂(111), with [1-10] along [01-1], in 48.5 Å² and 108 atoms; the film is strained by −1.0% and −2.9% in the plane and +2.2% along its normal", "values": {"work_of_separation_J_per_m2": 2.54, "shortest_distance_across_A": 2.13, "contact_potential_eV": 0.56}, "standard_errors": {}, "definitions": {"work_of_separation_J_per_m2": "The energy to part the interface into two relaxed slabs, with the film still strained.", "shortest_distance_across_A": "The shortest distance between an atom of the substrate and one of the film.", "contact_potential_eV": "The film's work function less the substrate's, on the bare faces that join."}, "search": ["the learned potential PET-MAD, with D3's dispersion, relaxed 32 placings of 2 pairs of endings, and has a work of separation of 3.73 J/m² for this one", "TiGe₂ ends, before relaxing and in one cell of its face, in Ge, Ge at 1.0 Å, Ti at 1.3 Å, Ti at 2.3 Å", "FeB ends, before relaxing and in one cell of its face, in B, Fe at 0.4 Å, Fe at 0.7 Å, B₂ at 1.2 Å (the cut goes through a plane of B₂, and leaves it partly filled, with B)", "the potential has no spin, and was given Cr in place of Fe", "in the search, magnetic FeB kept its bulk's structure throughout"], "other_endings": ["in the same DFT with FeB ending in Fe, B₂ at 0.5 Å, Fe at 0.9 Å, Fe at 1.3 Å, which ranks 0.15 J/m² behind: contact potential +0.37 eV and work of separation 2.37 J/m², with a bare work function of 4.83 eV for FeB and B–Ge nearest across (its joined cell's furthest atom, of Ge, moved 1.25 Å; less sure, for a rearranged joined cell)"], "bonding": "shortest distance across 2.13 Å (B–Ge, the film's atom first); contacts within 1.17 times their covalent radii and 0.7 Å of both atoms' shortest: B–Ge 8.2 per nm² at 2.13–2.30 Å, B–Ti 6.2 per nm² at 2.20–2.79 Å, Fe–Ge 18.6 per nm² at 2.40–2.86 Å, Fe–Ti 6.2 per nm² at 2.77–2.84 Å", "magnetism": ["bulk FeB is ferromagnetic, with 2.2 µB on Fe and 2.0 µB for each formula unit, which came lowest from 10 collinear starts in VASP's r²SCAN before it was relaxed, by 5 meV for each magnetic atom; longer and non-collinear orders weren't tried, and the real crystal's may differ", "in our DFT code's spheres, which differ from VASP's, its magnetic atoms nearest the interface have 1.1 to 2.1 µB on Fe, against 2.1 to 2.4 µB on Fe at the bare face; inside the slab they have 1.9 to 2.0 µB on Fe", "with spins started as in the bulk, the joined cell has 68.3 µB, and its parts 70.0"], "moments_of_the_structures_atoms_bohr_magnetons": [-0.0, -0.0, -0.01, -0.0, -0.0, 0.0, 0.0, -0.0, 0.02, -0.03, 0.0, -0.0, 0.0, -0.01, 0.14, 0.04, 0.0, -0.0, 0.0, -0.0, -0.01, -0.0, 0.0, -0.0, -0.0, -0.0, -0.03, 0.0, 0.0, -0.0, 0.0, 0.0, -0.08, -0.12, -0.03, -0.0, -0.16, 2.45, 2.48, -0.07, -0.11, 1.98, 2.03, -0.07, -0.07, 1.92, 1.93, -0.07, -0.06, 2.0, 1.98, -0.05, -0.06, 1.96, 1.94, -0.06, -0.06, 1.92, 1.96, -0.06, -0.06, 1.86, 1.81, -0.06, -0.07, 1.77, 1.93, -0.08, -0.05, 1.82, 1.08, -0.07, -0.16, 2.45, 2.48, -0.07, -0.11, 1.98, 2.02, -0.07, -0.07, 1.93, 1.94, -0.07, -0.06, 2.01, 1.95, -0.05, -0.05, 1.96, 1.97, -0.06, -0.05, 1.97, 1.89, -0.06, -0.07, 1.91, 1.96, -0.06, -0.06, 2.13, 2.12, -0.08, -0.05, 2.09, 1.74, -0.03], "structure": {"cell_A": [[-3.708, 4.877, 0.0], [-6.238, -4.877, 0.0], [0.0, 0.0, 38.4]], "symbols": "Ge Ge Ti Ti Ge Ge Ge Ge Ti Ti Ge Ge Ge Ge Ti Ti Ge Ge Ge Ge Ti Ti Ge Ge Ge Ge Ti Ti Ge Ge Ge Ge Ti Ti Ge Ge B Fe Fe B B Fe Fe B B Fe Fe B B Fe Fe B B Fe Fe B B Fe Fe B B Fe Fe B B Fe Fe B B Fe Fe B B Fe Fe B B Fe Fe B B Fe Fe B B Fe Fe B B Fe Fe B B Fe Fe B B Fe Fe B B Fe Fe B B Fe Fe B", "substrate_atoms": 36, "positions_from_the_learned_potential_A": [[-3.68, 2.63, 7.56], [-2.24, 0.47, 8.21], [-7.37, -2.05, 8.63], [-9.82, -0.05, 9.52], [-3.59, 2.21, 10.01], [-7.37, -0.67, 10.82], [-7.35, -3.29, 11.17], [-3.62, 3.56, 12.18], [-3.63, 0.95, 12.46], [-7.42, -1.99, 13.44], [-1.15, 0.31, 13.85], [-3.55, 2.25, 14.72], [-8.57, -0.36, 15.33], [-1.25, 1.59, 16.4], [-6.16, -1.07, 16.6], [-3.8, 0.88, 17.18], [-2.99, 3.2, 18.06], [-1.73, -0.53, 18.69], [-4.94, -2.24, 7.56], [-7.21, 0.47, 8.21], [-6.1, 2.83, 8.63], [-4.84, -0.05, 9.52], [-4.85, -2.67, 10.01], [-2.4, -0.67, 10.82], [-6.08, 1.59, 11.17], [-4.89, -1.32, 12.18], [-8.6, 0.95, 12.46], [-6.11, 2.88, 13.41], [-6.26, 0.3, 13.66], [-5.09, -2.63, 14.74], [-3.68, -0.4, 14.95], [-5.98, 1.54, 15.82], [-4.95, 3.84, 16.21], [-5.34, -3.62, 18.23], [-3.74, -1.74, 17.29], [-6.43, 0.83, 18.38], [-2.5, 1.9, 30.84], [-7.58, -1.2, 30.46], [-6.88, -3.68, 30.09], [-5.72, -1.91, 29.71], [-9.34, -0.42, 29.52], [-8.21, 1.34, 29.14], [-2.91, 2.46, 28.77], [-8.01, -0.67, 28.39], [-1.69, 0.82, 28.21], [-6.76, -2.28, 27.83], [-9.77, 0.12, 27.46], [-4.9, -2.98, 27.08], [-8.52, -1.49, 26.89], [-7.39, 0.26, 26.51], [-2.09, 1.38, 26.14], [-7.19, -1.75, 25.76], [-0.87, -0.26, 25.58], [-5.94, -3.36, 25.2], [-8.95, -0.96, 24.83], [-7.79, 0.82, 24.45], [-7.7, -2.57, 24.26], [-6.57, -0.82, 23.89], [-1.27, 0.3, 23.51], [-6.37, -2.82, 23.14], [-3.76, 3.54, 22.95], [-8.83, 0.44, 22.57], [-8.13, -2.04, 22.2], [-6.97, -0.26, 21.82], [-6.89, -3.65, 21.63], [-5.75, -1.9, 21.26], [-4.16, 4.1, 20.88], [-5.56, -3.9, 20.51], [-2.94, 2.47, 20.32], [-8.02, -0.63, 19.94], [-7.31, -3.11, 19.57], [-6.15, -1.34, 19.19], [-5.62, -0.54, 30.84], [-4.46, 1.23, 30.46], [-3.76, -1.24, 30.09], [-2.6, 0.53, 29.71], [-6.22, 2.02, 29.52], [-5.09, 3.77, 29.14], [-6.02, 0.02, 28.77], [-4.89, 1.77, 28.39], [-4.8, -1.62, 28.21], [-3.64, 0.16, 27.83], [-6.65, 2.56, 27.46], [-1.78, -0.55, 27.08], [-5.4, 0.94, 26.89], [-4.27, 2.7, 26.51], [-5.21, -1.06, 26.14], [-4.07, 0.69, 25.76], [-3.99, -2.69, 25.58], [-2.83, -0.92, 25.2], [-5.83, 1.48, 24.83], [-4.67, 3.25, 24.45], [-4.59, -0.13, 24.26], [-3.45, 1.62, 23.89], [-4.39, -2.14, 23.51], [-3.26, -0.38, 23.14], [-6.87, 1.11, 22.95], [-5.72, 2.88, 22.57], [-5.01, 0.4, 22.2], [-3.85, 2.18, 21.82], [-3.77, -1.21, 21.63], [-2.63, 0.54, 21.26], [-7.28, 1.66, 20.88], [-2.44, -1.46, 20.51], [-6.06, 0.03, 20.32], [-4.9, 1.8, 19.94], [-4.2, -0.67, 19.57], [-3.04, 1.1, 19.19]], "relaxed_positions_A": [[-3.68, 2.63, 7.56], [-2.24, 0.47, 8.21], [-7.37, -2.05, 8.63], [-9.82, -0.05, 9.52], [-3.59, 2.21, 10.01], [-7.37, -0.67, 10.82], [-7.35, -3.29, 11.17], [-3.62, 3.56, 12.18], [-3.63, 0.95, 12.46], [-7.46, -1.99, 13.49], [-1.2, 0.3, 13.83], [-3.69, 2.23, 14.73], [-8.69, -0.35, 15.26], [-1.31, 1.58, 16.21], [-6.33, -1.03, 16.48], [-3.89, 0.85, 17.27], [-2.74, 3.12, 17.86], [-1.65, -0.29, 18.69], [-4.94, -2.24, 7.56], [-7.21, 0.47, 8.21], [-6.1, 2.83, 8.63], [-4.84, -0.05, 9.52], [-4.85, -2.67, 10.01], [-2.4, -0.67, 10.82], [-6.08, 1.59, 11.17], [-4.89, -1.32, 12.18], [-8.6, 0.95, 12.46], [-6.17, 2.88, 13.44], [-6.25, 0.28, 13.72], [-5.08, -2.64, 14.74], [-3.74, -0.41, 15.04], [-6.15, 1.6, 15.9], [-5.0, 3.85, 16.26], [-5.39, -3.97, 17.79], [-4.0, -1.74, 17.58], [-6.41, 0.82, 18.43], [-2.44, 1.93, 30.76], [-7.52, -1.17, 30.39], [-6.82, -3.65, 30.01], [-5.66, -1.87, 29.64], [-9.28, -0.38, 29.45], [-8.14, 1.37, 29.07], [-2.84, 2.49, 28.7], [-7.95, -0.63, 28.32], [-1.62, 0.86, 28.13], [-6.7, -2.25, 27.76], [-9.7, 0.15, 27.38], [-4.84, -2.95, 27.01], [-8.46, -1.46, 26.82], [-7.33, 0.29, 26.44], [-2.02, 1.41, 26.07], [-7.13, -1.71, 25.69], [-0.8, -0.22, 25.5], [-5.88, -3.32, 25.13], [-8.89, -0.93, 24.75], [-7.73, 0.85, 24.38], [-7.66, -2.55, 24.21], [-6.52, -0.79, 23.83], [-1.2, 0.34, 23.46], [-6.29, -2.79, 23.09], [-3.66, 3.61, 22.9], [-8.76, 0.49, 22.51], [-8.05, -2.01, 22.16], [-6.93, -0.27, 21.79], [-6.79, -3.62, 21.57], [-5.63, -1.9, 21.29], [-4.1, 4.16, 20.89], [-5.45, -3.88, 20.35], [-2.84, 2.59, 20.31], [-7.93, -0.6, 19.89], [-7.19, -3.06, 19.68], [-5.96, -1.52, 19.2], [-5.56, -0.51, 30.76], [-4.4, 1.27, 30.39], [-3.7, -1.21, 30.01], [-2.54, 0.56, 29.64], [-6.16, 2.06, 29.45], [-5.03, 3.81, 29.07], [-5.96, 0.05, 28.7], [-4.83, 1.8, 28.32], [-4.74, -1.58, 28.13], [-3.58, 0.19, 27.76], [-6.59, 2.59, 27.38], [-1.72, -0.51, 27.01], [-5.34, 0.98, 26.82], [-4.21, 2.73, 26.44], [-5.14, -1.03, 26.07], [-4.01, 0.73, 25.69], [-3.92, -2.66, 25.5], [-2.76, -0.88, 25.13], [-5.77, 1.51, 24.75], [-4.61, 3.29, 24.38], [-4.54, -0.12, 24.22], [-3.4, 1.65, 23.82], [-4.31, -2.11, 23.47], [-3.18, -0.36, 23.1], [-6.79, 1.14, 22.89], [-5.64, 2.9, 22.55], [-4.95, 0.4, 22.19], [-3.8, 2.22, 21.8], [-3.68, -1.22, 21.6], [-2.57, 0.58, 21.31], [-7.17, 1.68, 20.87], [-2.34, -1.42, 20.47], [-5.94, -0.04, 20.35], [-4.82, 1.82, 20.03], [-4.09, -0.58, 19.68], [-2.98, 1.29, 19.22]], "largest_force_eV_per_A": 0.057}, "notes_on_the_results": {"warnings": ["The comparison with measurements ranked the pairs of endings by their works of separation less the learned potential's costs of cutting their faces, and wasn't repeated with this ranking."]}, "run_times": ["structure search with the learned potential PET-MAD and D3 (108 atoms): 172 s on 16 vCPUs (Intel Xeon).", "r²SCAN+rVV10 relaxation of a slab in our DFT code, 6 runs (36 to 108 atoms): 41 to 3,298 s each on 16 vCPUs (AMD EPYC, Intel Xeon).", "r²SCAN+rVV10 single point of a slab in our DFT code, 2 runs (108 atoms): 222 to 322 s each on 60 vCPUs (Intel Xeon).", "r²SCAN+rVV10 single point of a slab in our DFT code, 3 runs (36 to 72 atoms): 52 to 194 s each on 16 vCPUs (AMD EPYC, Intel Xeon).", "r²SCAN+rVV10 single points of two or three slabs that differ in their far faces, for the ranking, in our DFT code (36 to 44 atoms): 670 s on 16 vCPUs (Intel Xeon)."]}